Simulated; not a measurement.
{"formula": "Li2HfO3", "space_group": "C2/c", "property": "effective masses", "method": {"name": "r²SCAN without spin–orbit coupling or phonons, as the bare bands' conductivity masses, averaged over each edge's carriers at 300 K", "program": "The DFT code and BoltzTraP2 26.3.1", "known_error": "In our tests against HSE06 with spin–orbit coupling, r²SCAN's mean masses were 8% off for the electrons of 12 semiconductors and 13% off for the holes of nine, which were mostly too light."}, "notes": ["A carrier's mass is the harmonic mean over directions.", "The distance to the next band is the least at one k-point, among the states within 0.1 eV of the edge.", "Coordinates of k are in the reciprocal axes of the conventional cell.", "The remaining notes are on the crystal's structure and ground state.", "The gap in r²SCAN is typically 20 to 30% too narrow, by our tests."], "structure": {"cell": {"a": 5.363, "b": 8.967, "c": 5.359, "beta": 112.29}, "sites": [["Li", "4e", 0, 0.2407, 0.25], ["Li", "4e", 0, 0.9249, 0.25], ["Hf", "4e", 0, 0.5913, 0.25], ["O", "4c", 0.25, 0.25, 0], ["O", "8f", 0.2298, 0.4243, 0.5135]], "relaxed_in": "r²SCAN", "starting_structure": "a calculated one from the Materials Cloud three-dimensional crystals database, as copied in the data set Massive Atomic Diversity"}, "values": {"electron_mass_mₑ": 0.73, "electron_masses_by_direction_mₑ": {"at 30° from the normal to the ab plane": 0.5, "along b": 0.62, "at 30° from a": 2.2}, "electron_density_of_states_mass_mₑ": 0.86, "effective_density_of_conduction_states_at_300_K_per_cm3": 2e+19, "conduction_bottom_at": "zone-boundary point k = (0, 1, 0)", "distance_to_the_next_conduction_band_eV": 1.23, "hole_mass_mₑ": 2.1, "hole_masses_by_direction_mₑ": {"at 18° from a": 1.3, "at 18° from the normal to the ab plane": 2.7, "along b": 3.5}, "hole_density_of_states_mass_mₑ": 2.1, "effective_density_of_valence_states_at_300_K_per_cm3": 7.8e+19, "valence_top_at": "Γ", "distance_to_the_next_valence_band_eV": 0.07}, "ground_state": {"method": "r²SCAN", "program": "dft", "energy_above_hull_meV_per_atom": 0, "magnetic_order": "none"}, "run_times": {"this_property": ["r²SCAN single point with band energies, 5 runs (12 atoms, 84 k-points): from 8 s (bands at 263 k-points) to 13 s (bands at 150 k-points) on 16 vCPUs, summing to 47 s.", "BoltzTraP2, band interpolation and Boltzmann transport (12 atoms, 5 bands, 673 irreducible k-points): 17 s on 4 vCPUs (AMD EPYC).", "Together these used 14 vCPU-minutes."]}}